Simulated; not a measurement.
{"material": "amorphous Al₀.₉Mg₀.₁O₁.₄₅ on GaN", "family": "amorphous insulators on GaN and silicon carbide", "design": {"channel": "GaN", "host": "Al", "guest": "Mg", "share": 0.1, "nitrogen": 0}, "what": "one periodic stack of amorphous Al₀.₉Mg₀.₁O₁.₄₅ and GaN(0001), with two interfaces", "formula": "Al48Ga120Mg5H18N120O86", "method": "Quenched from the melt with the learned potential PET-MAD, and partly relaxed in r²SCAN with the channel's inner planes held. The barriers use this stack's line-up, HSE06 edges for the channel, and dielectric-dependent PBE0 edges for the vibrating glass. The channel is two mirrored halves, whose backs are capped with hydrogen and face each other across a gap.", "check_against_measurements": {"summary": "Barriers for holes were compared with 18 photoemission values from three groups, mostly of simple oxides on GaN. A change of insulator within one group's values was 0.63 eV off, against 1.03 eV for predicting no change, but among the metal oxides alone it was hardly better than predicting no change. Barriers for electrons failed the same check (1.6 eV off, no better than no change), and oxynitrides, the interface's own dipole and the other properties are unchecked.", "properties": {"barrier for holes": {"bar": "missed, with an error in a change of 0.63 eV, where 0.5 was allowed and predicting no change gives 1.03", "least_change_taken_as_resolved": "0.65 eV"}}, "failed": {"barrier for electrons": "an error in a change of 1.63 eV, against a bar of 0.50 and 1.60 for predicting no change"}}, "known_limit": "Against 12 measured cases on GaN and SiC, ten of this method's conduction edges were within about 0.8 eV, as often high as low. MgO's was about 3 eV too low, and that of an oxide of Al and Ti 1.5 eV too high. So a change in the barrier for electrons between insulators was no better than predicting none.", "caveats": ["By our own rule, a cell is partly crystallised if its cations' strongest Bragg peak is over half a perfect crystal's. Glassy ones have 0.15 to 0.4 of it, and some lie between.", "The hybrid's gaps of these glasses can miss those of real films by about 2 eV either way. Silica's is 9.9 eV against a measured 8.9 (Afanas'ev and Stesmans, 2000), and MgO's barriers on GaN are 2.3 eV for holes and 0.1 for electrons, against a measured 1.2 and 2.8 (Supardan and colleagues, 2019)."], "against_photoemission": "This very pair wasn't compared. In the check's Al₂O₃ on GaN, the insulator's conduction edge over the channel's valence edge is 0.13 eV above the median of 3 series of measurements (whose values span 0.8 eV), and the barrier for holes is within 0.1 eV of the median of 2 series of measurements (whose values span 0.8 eV). This design may miss by another amount.", "quench_ps": 13.8, "partly_crystallised": false, "strongest_bragg_peak_of_the_cations": 0.199, "barriers_ev": {"electrons": 2.495, "holes": 1.436}, "r2scan_gap_at_one_k_point_ev": 2.147, "largest_force_left_ev_angstrom": 0.033, "structure_from_learned_potential": {"lattice_angstrom": [[9.567, 5.524, 0.0], [-9.567, 5.524, 0.0], [0.0, 0.0, 45.908]], "sites_fractional": [["Ga", 0.9965, 0.4957, 0.609], ["Ga", 0.1549, 0.8299, 0.6136], ["Ga", 0.0, 0.0008, 0.6101], ["Ga", 0.1656, 0.335, 0.6108], ["Ga", 0.3313, 0.6705, 0.6086], ["Ga", 0.3291, 0.1702, 0.6132], ["Ga", 0.495, 0.4997, 0.6074], ["Ga", 0.6638, 0.8334, 0.6111], ["Ga", 0.4958, 0.0019, 0.6116], ["Ga", 0.6624, 0.3308, 0.6108], ["Ga", 0.8221, 0.6608, 0.6093], ["Ga", 0.8327, 0.167, 0.6089], ["N", 0.1626, 0.6682, 0.5975], ["N", 0.325, 0.9975, 0.5994], ["N", 0.1659, 0.1697, 0.5968], ["N", 0.3301, 0.503, 0.5958], ["N", 0.4996, 0.838, 0.5971], ["N", 0.4975, 0.3326, 0.5965], ["N", 0.6619, 0.6683, 0.5962], ["N", 0.8294, 0.998, 0.5962], ["N", 0.6628, 0.1653, 0.5975], ["N", 0.8285, 0.4962, 0.5962], ["N", 0.9924, 0.8284, 0.5972], ["N", 0.9993, 0.3328, 0.5959], ["Ga", 0.1659, 0.6676, 0.5546], ["Ga", 0.3316, 0.9996, 0.5557], ["Ga", 0.1672, 0.1675, 0.5547], ["Ga", 0.3323, 0.4999, 0.5537], ["Ga", 0.5009, 0.8346, 0.5544], ["Ga", 0.4995, 0.3323, 0.5544], ["Ga", 0.6666, 0.6677, 0.5538], ["Ga", 0.8332, 0.9995, 0.5543], ["Ga", 0.666, 0.1664, 0.5546], ["Ga", 0.8324, 0.4991, 0.5541], ["Ga", 0.9996, 0.8329, 0.5547], ["Ga", 0.0005, 0.3333, 0.5539], ["N", 0.0, 0.5, 0.5407], ["N", 0.1667, 0.8333, 0.5407], ["N", 0.0, 0.0, 0.5407], ["N", 0.1667, 0.3333, 0.5407], ["N", 0.3333, 0.6667, 0.5407], ["N", 0.3333, 0.1667, 0.5407], ["N", 0.5, 0.5, 0.5407], ["N", 0.6667, 0.8333, 0.5407], ["N", 0.5, 0.0, 0.5407], ["N", 0.6667, 0.3333, 0.5407], ["N", 0.8333, 0.6667, 0.5407], ["N", 0.8333, 0.1667, 0.5407], ["Ga", 0.0, 0.5, 0.498], ["Ga", 0.1667, 0.8333, 0.498], ["Ga", 0.0, 0.0, 0.498], ["Ga", 0.1667, 0.3333, 0.498], ["Ga", 0.3333, 0.6667, 0.498], ["Ga", 0.3333, 0.1667, 0.498], ["Ga", 0.5, 0.5, 0.498], ["Ga", 0.6667, 0.8333, 0.498], ["Ga", 0.5, 0.0, 0.498], ["Ga", 0.6667, 0.3333, 0.498], ["Ga", 0.8333, 0.6667, 0.498], ["Ga", 0.8333, 0.1667, 0.498], ["N", 0.1667, 0.6667, 0.4841], ["N", 0.3333, 1.0, 0.4841], ["N", 0.1667, 0.1667, 0.4841], ["N", 0.3333, 0.5, 0.4841], ["N", 0.5, 0.8333, 0.4841], ["N", 0.5, 0.3333, 0.4841], ["N", 0.6667, 0.6667, 0.4841], ["N", 0.8333, 1.0, 0.4841], ["N", 0.6667, 0.1667, 0.4841], ["N", 0.8333, 0.5, 0.4841], ["N", 0.0, 0.8333, 0.4841], ["N", 1.0, 0.3333, 0.4841], ["Ga", 0.1667, 0.6667, 0.4415], ["Ga", 0.3333, 1.0, 0.4415], ["Ga", 0.1667, 0.1667, 0.4415], ["Ga", 0.3333, 0.5, 0.4415], ["Ga", 0.5, 0.8333, 0.4415], ["Ga", 0.5, 0.3333, 0.4415], ["Ga", 0.6667, 0.6667, 0.4415], ["Ga", 0.8333, 1.0, 0.4415], ["Ga", 0.6667, 0.1667, 0.4415], ["Ga", 0.8333, 0.5, 0.4415], ["Ga", 0.0, 0.8333, 0.4415], ["Ga", 1.0, 0.3333, 0.4415], ["N", 0.0, 0.5, 0.4275], ["N", 0.1667, 0.8333, 0.4275], ["N", 0.0, 0.0, 0.4275], ["N", 0.1667, 0.3333, 0.4275], ["N", 0.3333, 0.6667, 0.4275], ["N", 0.3333, 0.1667, 0.4275], ["N", 0.5, 0.5, 0.4275], ["N", 0.6667, 0.8333, 0.4275], ["N", 0.5, 0.0, 0.4275], ["N", 0.6667, 0.3333, 0.4275], ["N", 0.8333, 0.6667, 0.4275], ["N", 0.8333, 0.1667, 0.4275], ["Ga", 0.0, 0.5, 0.3849], ["Ga", 0.1667, 0.8333, 0.3849], ["Ga", 0.0, 0.0, 0.3849], ["Ga", 0.1667, 0.3333, 0.3849], ["Ga", 0.3333, 0.6667, 0.3849], ["Ga", 0.3333, 0.1667, 0.3849], ["Ga", 0.5, 0.5, 0.3849], ["Ga", 0.6667, 0.8333, 0.3849], ["Ga", 0.5, 0.0, 0.3849], ["Ga", 0.6667, 0.3333, 0.3849], ["Ga", 0.8333, 0.6667, 0.3849], ["Ga", 0.8333, 0.1667, 0.3849], ["N", 0.1667, 0.6667, 0.3709], ["N", 0.3333, 1.0, 0.3709], ["N", 0.1667, 0.1667, 0.3709], ["N", 0.3333, 0.5, 0.3709], ["N", 0.5, 0.8333, 0.3709], ["N", 0.5, 0.3333, 0.3709], ["N", 0.6667, 0.6667, 0.3709], ["N", 0.8333, 1.0, 0.3709], ["N", 0.6667, 0.1667, 0.3709], ["N", 0.8333, 0.5, 0.3709], ["N", 0.0, 0.8333, 0.3709], ["N", 1.0, 0.3333, 0.3709], ["H", 0.3333, 1.0, 0.3487], ["H", 0.1667, 0.1667, 0.3487], ["H", 0.3333, 0.5, 0.3487], ["H", 0.5, 0.8333, 0.3487], ["H", 0.6667, 0.6667, 0.3487], ["H", 0.6667, 0.1667, 0.3487], ["H", 0.8333, 0.5, 0.3487], ["H", 0.0, 0.8333, 0.3487], ["H", 1.0, 0.3333, 0.3487], ["Ga", 0.0017, 0.5044, 0.0012], ["Ga", 0.1711, 0.8351, 0.0031], ["Ga", 0.0044, 0.0035, 0.0003], ["Ga", 0.1709, 0.336, 0.0016], ["Ga", 0.3349, 0.6657, 0.0], ["Ga", 0.3347, 0.1713, 0.0007], ["Ga", 0.5056, 0.5109, 0.9989], ["Ga", 0.6752, 0.8363, 0.9977], ["Ga", 0.5051, 0.0077, 0.9998], ["Ga", 0.6737, 0.3351, 0.9997], ["Ga", 0.8387, 0.6708, 0.0001], ["Ga", 0.8338, 0.1682, 0.0], ["N", 0.1708, 0.6677, 0.0154], ["N", 0.3383, 0.0061, 0.0146], ["N", 0.1693, 0.1695, 0.0151], ["N", 0.337, 0.5024, 0.0147], ["N", 0.5042, 0.8367, 0.0111], ["N", 0.5049, 0.3396, 0.0115], ["N", 0.6723, 0.6716, 0.0139], ["N", 0.8377, 0.0039, 0.014], ["N", 0.6692, 0.1687, 0.0149], ["N", 0.8348, 0.503, 0.0148], ["N", 0.0045, 0.8371, 0.0143], ["N", 0.0018, 0.3356, 0.0129], ["Ga", 0.1673, 0.6663, 0.0573], ["Ga", 0.3345, 0.0011, 0.0569], ["Ga", 0.1667, 0.1664, 0.0571], ["Ga", 0.3341, 0.5004, 0.0568], ["Ga", 0.5011, 0.8339, 0.0555], ["Ga", 0.5012, 0.3348, 0.0557], ["Ga", 0.6675, 0.6677, 0.0562], ["Ga", 0.8338, 0.0003, 0.0563], ["Ga", 0.667, 0.167, 0.0569], ["Ga", 0.8333, 0.5006, 0.0568], ["Ga", 0.9999, 0.8336, 0.0568], ["Ga", 0.9999, 0.3333, 0.0563], ["N", 0.0, 0.5, 0.0705], ["N", 0.1667, 0.8333, 0.0705], ["N", 0.0, 0.0, 0.0705], ["N", 0.1667, 0.3333, 0.0705], ["N", 0.3333, 0.6667, 0.0705], ["N", 0.3333, 0.1667, 0.0705], ["N", 0.5, 0.5, 0.0705], ["N", 0.6667, 0.8333, 0.0705], ["N", 0.5, 0.0, 0.0705], ["N", 0.6667, 0.3333, 0.0705], ["N", 0.8333, 0.6667, 0.0705], ["N", 0.8333, 0.1667, 0.0705], ["Ga", 0.0, 0.5, 0.1131], ["Ga", 0.1667, 0.8333, 0.1131], ["Ga", 0.0, 0.0, 0.1131], ["Ga", 0.1667, 0.3333, 0.1131], ["Ga", 0.3333, 0.6667, 0.1131], ["Ga", 0.3333, 0.1667, 0.1131], ["Ga", 0.5, 0.5, 0.1131], ["Ga", 0.6667, 0.8333, 0.1131], ["Ga", 0.5, 0.0, 0.1131], ["Ga", 0.6667, 0.3333, 0.1131], ["Ga", 0.8333, 0.6667, 0.1131], ["Ga", 0.8333, 0.1667, 0.1131], ["N", 0.1667, 0.6667, 0.1271], ["N", 0.3333, 1.0, 0.1271], ["N", 0.1667, 0.1667, 0.1271], ["N", 0.3333, 0.5, 0.1271], ["N", 0.5, 0.8333, 0.1271], ["N", 0.5, 0.3333, 0.1271], ["N", 0.6667, 0.6667, 0.1271], ["N", 0.8333, 1.0, 0.1271], ["N", 0.6667, 0.1667, 0.1271], ["N", 0.8333, 0.5, 0.1271], ["N", 0.0, 0.8333, 0.1271], ["N", 1.0, 0.3333, 0.1271], ["Ga", 0.1667, 0.6667, 0.1697], ["Ga", 0.3333, 1.0, 0.1697], ["Ga", 0.1667, 0.1667, 0.1697], ["Ga", 0.3333, 0.5, 0.1697], ["Ga", 0.5, 0.8333, 0.1697], ["Ga", 0.5, 0.3333, 0.1697], ["Ga", 0.6667, 0.6667, 0.1697], ["Ga", 0.8333, 1.0, 0.1697], ["Ga", 0.6667, 0.1667, 0.1697], ["Ga", 0.8333, 0.5, 0.1697], ["Ga", 0.0, 0.8333, 0.1697], ["Ga", 1.0, 0.3333, 0.1697], ["N", 0.0, 0.5, 0.1837], ["N", 0.1667, 0.8333, 0.1837], ["N", 0.0, 0.0, 0.1837], ["N", 0.1667, 0.3333, 0.1837], ["N", 0.3333, 0.6667, 0.1837], ["N", 0.3333, 0.1667, 0.1837], ["N", 0.5, 0.5, 0.1837], ["N", 0.6667, 0.8333, 0.1837], ["N", 0.5, 0.0, 0.1837], ["N", 0.6667, 0.3333, 0.1837], ["N", 0.8333, 0.6667, 0.1837], ["N", 0.8333, 0.1667, 0.1837], ["Ga", 0.0, 0.5, 0.2263], ["Ga", 0.1667, 0.8333, 0.2263], ["Ga", 0.0, 0.0, 0.2263], ["Ga", 0.1667, 0.3333, 0.2263], ["Ga", 0.3333, 0.6667, 0.2263], ["Ga", 0.3333, 0.1667, 0.2263], ["Ga", 0.5, 0.5, 0.2263], ["Ga", 0.6667, 0.8333, 0.2263], ["Ga", 0.5, 0.0, 0.2263], ["Ga", 0.6667, 0.3333, 0.2263], ["Ga", 0.8333, 0.6667, 0.2263], ["Ga", 0.8333, 0.1667, 0.2263], ["N", 0.1667, 0.6667, 0.2402], ["N", 0.3333, 1.0, 0.2402], ["N", 0.1667, 0.1667, 0.2402], ["N", 0.3333, 0.5, 0.2402], ["N", 0.5, 0.8333, 0.2402], ["N", 0.5, 0.3333, 0.2402], ["N", 0.6667, 0.6667, 0.2402], ["N", 0.8333, 1.0, 0.2402], ["N", 0.6667, 0.1667, 0.2402], ["N", 0.8333, 0.5, 0.2402], ["N", 0.0, 0.8333, 0.2402], ["N", 1.0, 0.3333, 0.2402], ["H", 0.3333, 1.0, 0.2625], ["H", 0.1667, 0.1667, 0.2625], ["H", 0.3333, 0.5, 0.2625], ["H", 0.5, 0.8333, 0.2625], ["H", 0.6667, 0.6667, 0.2625], ["H", 0.6667, 0.1667, 0.2625], ["H", 0.8333, 0.5, 0.2625], ["H", 0.0, 0.8333, 0.2625], ["H", 1.0, 0.3333, 0.2625], ["O", 0.6841, 0.7059, 0.9024], ["Al", 0.3882, 0.8171, 0.7273], ["O", 0.3466, 0.5558, 0.8074], ["O", 0.2886, 0.97, 0.9123], ["O", 0.4966, 0.5637, 0.9606], ["O", 0.1591, 0.0048, 0.6988], ["O", 0.1526, 0.1992, 0.9075], ["Al", 0.8537, 0.0156, 0.66], ["O", 0.6183, 0.0801, 0.8004], ["O", 0.3387, 0.8153, 0.8186], ["Al", 0.3312, 0.0046, 0.948], ["Al", 0.2926, 0.3571, 0.8882], ["Al", 0.887, 0.1369, 0.8364], ["O", 0.3712, 0.5102, 0.8635], ["O", 0.2948, 0.2682, 0.8046], ["O", 0.8195, 0.7347, 0.8413], ["Al", 0.3431, 0.5201, 0.7339], ["Mg", 0.6475, 0.8587, 0.8883], ["O", 0.0477, 0.1737, 0.8534], ["O", 0.574, 0.8101, 0.7813], ["Al", 0.7176, 0.4084, 0.8964], ["Al", 0.6157, 0.4668, 0.6645], ["Al", 0.3817, 0.1862, 0.7885], ["Al", 0.7011, 0.5348, 0.8292], ["O", 0.6877, 0.8557, 0.6515], ["O", 0.7786, 0.0157, 0.8631], ["O", 0.5046, 0.0579, 0.9596], ["Al", 0.6177, 0.5504, 0.7258], ["O", 0.8157, 0.2506, 0.8436], ["Al", 0.6684, 0.1735, 0.9396], ["O", 0.631, 0.3161, 0.6517], ["O", 0.9726, 0.2619, 0.7076], ["O", 0.5641, 0.4231, 0.6994], ["O", 0.7862, 0.6002, 0.6491], ["O", 0.4893, 0.0015, 0.6534], ["O", 0.7195, 0.5102, 0.8671], ["Al", 0.3461, 0.5194, 0.6627], ["Al", 0.3807, 0.4318, 0.8299], ["Al", 0.4583, 0.1256, 0.7381], ["O", 0.653, 0.2322, 0.9026], ["Al", 0.4046, 0.8342, 0.6711], ["Al", 0.1215, 0.8296, 0.6947], ["Al", 0.2064, 0.8881, 0.825], ["O", 0.2162, 0.8368, 0.9637], ["O", 0.9152, 0.126, 0.8007], ["Mg", 0.0329, 0.4564, 0.8925], ["Mg", 0.4075, 0.9302, 0.8859], ["Al", 0.81, 0.6962, 0.8788], ["O", 0.7212, 0.8533, 0.959], ["Al", 0.6108, 0.9736, 0.7709], ["Al", 0.8948, 0.0216, 0.7717], ["O", 0.4933, 0.51, 0.648], ["Al", 0.1389, 0.8227, 0.8952], ["O", 0.9658, 0.7875, 0.8991], ["O", 0.7995, 0.1458, 0.9601], ["O", 0.6806, 0.1718, 0.7029], ["O", 0.3665, 0.5585, 0.6983], ["O", 0.7503, 0.5358, 0.7448], ["Al", 0.1691, 0.6706, 0.947], ["Al", 0.4762, 0.9902, 0.825], ["Al", 0.5681, 0.1668, 0.6762], ["O", 0.3047, 0.1423, 0.9599], ["O", 0.1705, 0.5733, 0.8574], ["O", 0.9114, 0.2461, 0.8949], ["O", 0.1088, 0.5377, 0.799], ["O", 0.9741, 0.4837, 0.6492], ["Al", 0.1444, 0.5369, 0.7619], ["O", 0.8534, 0.6697, 0.9602], ["Al", 0.1667, 0.1668, 0.9449], ["O", 0.038, 0.0934, 0.7461], ["O", 0.5561, 0.5413, 0.8147], ["O", 0.8135, 0.5828, 0.7983], ["Al", 0.6602, 0.8205, 0.6911], ["O", 0.5373, 0.2662, 0.7639], ["Al", 0.7751, 0.0047, 0.9387], ["O", 0.4466, 0.7761, 0.8876], ["O", 0.6749, 0.4777, 0.9262], ["Al", 0.9465, 0.6163, 0.6611], ["Al", 0.1287, 0.0035, 0.7377], ["Al", 0.9279, 0.647, 0.7345], ["O", 0.8899, 0.4875, 0.9088], ["O", 0.3375, 0.1975, 0.6515], ["O", 0.9682, 0.6485, 0.6975], ["O", 0.1636, 0.6878, 0.9099], ["O", 0.2003, 0.328, 0.9616], ["O", 0.6282, 0.3472, 0.8157], ["Al", 0.1794, 0.1541, 0.8347], ["Al", 0.7247, 0.1419, 0.879], ["O", 0.8547, 0.1679, 0.6486], ["Al", 0.1052, 0.2531, 0.7267], ["O", 0.1827, 0.3871, 0.6497], ["O", 0.3574, 0.6845, 0.6492], ["O", 0.6558, 0.0206, 0.915], ["O", 0.0986, 0.9767, 0.8252], ["Al", 0.3087, 0.6127, 0.8816], ["O", 0.4119, 0.4316, 0.9168], ["O", 0.5518, 0.0477, 0.8588], ["O", 0.7677, 0.0496, 0.7508], ["O", 0.4765, 0.9746, 0.7476], ["O", 0.3107, 0.6626, 0.7472], ["O", 0.8317, 0.3733, 0.7852], ["O", 0.3622, 0.0528, 0.8129], ["O", 0.2528, 0.2756, 0.7092], ["O", 0.8823, 0.8656, 0.7813], ["O", 0.0548, 0.8242, 0.7354], ["Al", 0.7272, 0.2579, 0.8131], ["O", 0.8047, 0.9903, 0.6965], ["O", 0.7274, 0.3367, 0.9613], ["O", 0.0074, 0.5428, 0.9618], ["O", 0.2237, 0.8701, 0.8621], ["O", 0.4331, 0.1413, 0.701], ["O", 0.1, 0.7842, 0.6532], ["O", 0.9947, 0.0053, 0.649], ["O", 0.0144, 0.5783, 0.754], ["Al", 0.9391, 0.8165, 0.8116], ["Mg", 0.9999, 0.3386, 0.668], ["Al", 0.8408, 0.5116, 0.9448], ["O", 0.0237, 0.0163, 0.9602], ["Al", 0.5105, 0.6363, 0.7885], ["Al", 0.9683, 0.5691, 0.7931], ["Al", 0.7994, 0.1271, 0.7153], ["O", 0.4937, 0.5467, 0.7531], ["O", 0.2899, 0.6219, 0.9602], ["Al", 0.3158, 0.4869, 0.9423], ["Al", 0.9793, 0.1333, 0.8906], ["O", 0.2802, 0.8212, 0.6985], ["O", 0.2183, 0.4759, 0.9085], ["Mg", 0.8882, 0.8368, 0.9362], ["Al", 0.5811, 0.5615, 0.9268], ["O", 0.0591, 0.7482, 0.8073], ["O", 0.3199, 0.2749, 0.857], ["O", 0.5139, 0.8378, 0.7001], ["O", 0.6942, 0.7044, 0.707], ["Al", 0.2954, 0.1723, 0.6876], ["O", 0.2927, 0.0836, 0.7557], ["Al", 0.6993, 0.4188, 0.7767], ["O", 0.1743, 0.4042, 0.7488], ["O", 0.8807, 0.9866, 0.913], ["Al", 0.2483, 0.6286, 0.823]]}, "structure_after_r2scan": {"lattice_angstrom": [[9.567, 5.524, 0.0], [-9.567, 5.524, 0.0], [0.0, 0.0, 45.908]], "sites_fractional": [["Ga", 0.9958, 0.4938, 0.6093], ["Ga", 0.1543, 0.8278, 0.614], ["Ga", 0.9998, 0.9992, 0.6105], ["Ga", 0.1651, 0.3338, 0.6111], ["Ga", 0.331, 0.6686, 0.6092], ["Ga", 0.3284, 0.1678, 0.6133], ["Ga", 0.4945, 0.4979, 0.608], ["Ga", 0.6636, 0.832, 0.6116], ["Ga", 0.4951, 0.0, 0.6121], ["Ga", 0.6619, 0.3291, 0.6114], ["Ga", 0.8217, 0.6596, 0.6098], ["Ga", 0.8327, 0.1654, 0.6093], ["N", 0.1624, 0.6665, 0.5977], ["N", 0.3246, 0.9955, 0.5995], ["N", 0.1654, 0.1685, 0.597], ["N", 0.3301, 0.5016, 0.596], ["N", 0.4993, 0.8365, 0.5974], ["N", 0.4972, 0.3311, 0.5967], ["N", 0.6616, 0.6668, 0.5965], ["N", 0.829, 0.9964, 0.5963], ["N", 0.6625, 0.1639, 0.5978], ["N", 0.8279, 0.495, 0.5964], ["N", 0.9921, 0.8269, 0.5974], ["N", 0.9989, 0.3314, 0.596], ["Ga", 0.166, 0.6675, 0.5549], ["Ga", 0.3315, 0.9993, 0.5559], ["Ga", 0.167, 0.1674, 0.5549], ["Ga", 0.3324, 0.4998, 0.554], ["Ga", 0.5009, 0.8346, 0.5548], ["Ga", 0.4994, 0.3322, 0.5546], ["Ga", 0.6666, 0.6676, 0.5541], ["Ga", 0.833, 0.9993, 0.5545], ["Ga", 0.6659, 0.1663, 0.5549], ["Ga", 0.8323, 0.499, 0.5543], ["Ga", 0.9995, 0.8327, 0.5549], ["Ga", 0.0005, 0.3331, 0.5541], ["N", 0.0, 0.5, 0.5407], ["N", 0.1667, 0.8333, 0.5407], ["N", 0.0, 0.0, 0.5407], ["N", 0.1667, 0.3333, 0.5407], ["N", 0.3333, 0.6667, 0.5407], ["N", 0.3333, 0.1667, 0.5407], ["N", 0.5, 0.5, 0.5407], ["N", 0.6667, 0.8333, 0.5407], ["N", 0.5, 0.0, 0.5407], ["N", 0.6667, 0.3333, 0.5407], ["N", 0.8333, 0.6667, 0.5407], ["N", 0.8333, 0.1667, 0.5407], ["Ga", 0.0, 0.5, 0.498], ["Ga", 0.1667, 0.8333, 0.498], ["Ga", 0.0, 0.0, 0.498], ["Ga", 0.1667, 0.3333, 0.498], ["Ga", 0.3333, 0.6667, 0.498], ["Ga", 0.3333, 0.1667, 0.498], ["Ga", 0.5, 0.5, 0.498], ["Ga", 0.6667, 0.8333, 0.498], ["Ga", 0.5, 0.0, 0.498], ["Ga", 0.6667, 0.3333, 0.498], ["Ga", 0.8333, 0.6667, 0.498], ["Ga", 0.8333, 0.1667, 0.498], ["N", 0.1667, 0.6667, 0.4841], ["N", 0.3333, 1.0, 0.4841], ["N", 0.1667, 0.1667, 0.4841], ["N", 0.3333, 0.5, 0.4841], ["N", 0.5, 0.8333, 0.4841], ["N", 0.5, 0.3333, 0.4841], ["N", 0.6667, 0.6667, 0.4841], ["N", 0.8333, 1.0, 0.4841], ["N", 0.6667, 0.1667, 0.4841], ["N", 0.8333, 0.5, 0.4841], ["N", 0.0, 0.8333, 0.4841], ["N", 1.0, 0.3333, 0.4841], ["Ga", 0.1667, 0.6667, 0.4415], ["Ga", 0.3333, 1.0, 0.4415], ["Ga", 0.1667, 0.1667, 0.4415], ["Ga", 0.3333, 0.5, 0.4415], ["Ga", 0.5, 0.8333, 0.4415], ["Ga", 0.5, 0.3333, 0.4415], ["Ga", 0.6667, 0.6667, 0.4415], ["Ga", 0.8333, 1.0, 0.4415], ["Ga", 0.6667, 0.1667, 0.4415], ["Ga", 0.8333, 0.5, 0.4415], ["Ga", 0.0, 0.8333, 0.4415], ["Ga", 1.0, 0.3333, 0.4415], ["N", 0.0, 0.5, 0.4275], ["N", 0.1667, 0.8333, 0.4275], ["N", 0.0, 0.0, 0.4275], ["N", 0.1667, 0.3333, 0.4275], ["N", 0.3333, 0.6667, 0.4275], ["N", 0.3333, 0.1667, 0.4275], ["N", 0.5, 0.5, 0.4275], ["N", 0.6667, 0.8333, 0.4275], ["N", 0.5, 0.0, 0.4275], ["N", 0.6667, 0.3333, 0.4275], ["N", 0.8333, 0.6667, 0.4275], ["N", 0.8333, 0.1667, 0.4275], ["Ga", 0.0, 0.5, 0.3849], ["Ga", 0.1667, 0.8333, 0.3849], ["Ga", 0.0, 0.0, 0.3849], ["Ga", 0.1667, 0.3333, 0.3849], ["Ga", 0.3333, 0.6667, 0.3849], ["Ga", 0.3333, 0.1667, 0.3849], ["Ga", 0.5, 0.5, 0.3849], ["Ga", 0.6667, 0.8333, 0.3849], ["Ga", 0.5, 0.0, 0.3849], ["Ga", 0.6667, 0.3333, 0.3849], ["Ga", 0.8333, 0.6667, 0.3849], ["Ga", 0.8333, 0.1667, 0.3849], ["N", 0.1667, 0.6667, 0.3709], ["N", 0.3333, 1.0, 0.3709], ["N", 0.1667, 0.1667, 0.3709], ["N", 0.3333, 0.5, 0.3709], ["N", 0.5, 0.8333, 0.3709], ["N", 0.5, 0.3333, 0.3709], ["N", 0.6667, 0.6667, 0.3709], ["N", 0.8333, 1.0, 0.3709], ["N", 0.6667, 0.1667, 0.3709], ["N", 0.8333, 0.5, 0.3709], ["N", 0.0, 0.8333, 0.3709], ["N", 1.0, 0.3333, 0.3709], ["H", 0.3333, 1.0, 0.3487], ["H", 0.1667, 0.1667, 0.3487], ["H", 0.3333, 0.5, 0.3487], ["H", 0.5, 0.8333, 0.3487], ["H", 0.6667, 0.6667, 0.3487], ["H", 0.6667, 0.1667, 0.3487], ["H", 0.8333, 0.5, 0.3487], ["H", 0.0, 0.8333, 0.3487], ["H", 1.0, 0.3333, 0.3487], ["Ga", 0.0021, 0.5029, 0.0013], ["Ga", 0.1718, 0.8333, 0.0031], ["Ga", 0.0047, 0.0018, 0.0005], ["Ga", 0.1716, 0.3344, 0.0017], ["Ga", 0.3352, 0.6639, 0.0001], ["Ga", 0.3352, 0.1696, 0.0008], ["Ga", 0.5059, 0.5094, 0.9991], ["Ga", 0.6759, 0.8349, 0.9979], ["Ga", 0.5052, 0.0062, 0.9999], ["Ga", 0.6745, 0.3332, 0.9998], ["Ga", 0.8387, 0.6686, 0.0001], ["Ga", 0.8337, 0.1661, 1.0], ["N", 0.1714, 0.6663, 0.0155], ["N", 0.3387, 0.0046, 0.0147], ["N", 0.1701, 0.1681, 0.0152], ["N", 0.3375, 0.5012, 0.0149], ["N", 0.5046, 0.8353, 0.0112], ["N", 0.5057, 0.3383, 0.0116], ["N", 0.6728, 0.6701, 0.014], ["N", 0.8384, 0.0026, 0.0142], ["N", 0.6695, 0.1669, 0.0151], ["N", 0.8355, 0.5013, 0.015], ["N", 0.005, 0.8353, 0.0143], ["N", 0.0022, 0.334, 0.0129], ["Ga", 0.1673, 0.6662, 0.0572], ["Ga", 0.3346, 0.0011, 0.0569], ["Ga", 0.1667, 0.1664, 0.0571], ["Ga", 0.3342, 0.5004, 0.0568], ["Ga", 0.5011, 0.8338, 0.0554], ["Ga", 0.5013, 0.3347, 0.0556], ["Ga", 0.6676, 0.6675, 0.0562], ["Ga", 0.8338, 0.0002, 0.0562], ["Ga", 0.667, 0.1668, 0.0569], ["Ga", 0.8333, 0.5004, 0.0568], ["Ga", 1.0, 0.8335, 0.0567], ["Ga", 0.9998, 0.3331, 0.0562], ["N", 0.0, 0.5, 0.0705], ["N", 0.1667, 0.8333, 0.0705], ["N", 0.0, 0.0, 0.0705], ["N", 0.1667, 0.3333, 0.0705], ["N", 0.3333, 0.6667, 0.0705], ["N", 0.3333, 0.1667, 0.0705], ["N", 0.5, 0.5, 0.0705], ["N", 0.6667, 0.8333, 0.0705], ["N", 0.5, 0.0, 0.0705], ["N", 0.6667, 0.3333, 0.0705], ["N", 0.8333, 0.6667, 0.0705], ["N", 0.8333, 0.1667, 0.0705], ["Ga", 0.0, 0.5, 0.1131], ["Ga", 0.1667, 0.8333, 0.1131], ["Ga", 0.0, 0.0, 0.1131], ["Ga", 0.1667, 0.3333, 0.1131], ["Ga", 0.3333, 0.6667, 0.1131], ["Ga", 0.3333, 0.1667, 0.1131], ["Ga", 0.5, 0.5, 0.1131], ["Ga", 0.6667, 0.8333, 0.1131], ["Ga", 0.5, 0.0, 0.1131], ["Ga", 0.6667, 0.3333, 0.1131], ["Ga", 0.8333, 0.6667, 0.1131], ["Ga", 0.8333, 0.1667, 0.1131], ["N", 0.1667, 0.6667, 0.1271], ["N", 0.3333, 1.0, 0.1271], ["N", 0.1667, 0.1667, 0.1271], ["N", 0.3333, 0.5, 0.1271], ["N", 0.5, 0.8333, 0.1271], ["N", 0.5, 0.3333, 0.1271], ["N", 0.6667, 0.6667, 0.1271], ["N", 0.8333, 1.0, 0.1271], ["N", 0.6667, 0.1667, 0.1271], ["N", 0.8333, 0.5, 0.1271], ["N", 0.0, 0.8333, 0.1271], ["N", 1.0, 0.3333, 0.1271], ["Ga", 0.1667, 0.6667, 0.1697], ["Ga", 0.3333, 1.0, 0.1697], ["Ga", 0.1667, 0.1667, 0.1697], ["Ga", 0.3333, 0.5, 0.1697], ["Ga", 0.5, 0.8333, 0.1697], ["Ga", 0.5, 0.3333, 0.1697], ["Ga", 0.6667, 0.6667, 0.1697], ["Ga", 0.8333, 1.0, 0.1697], ["Ga", 0.6667, 0.1667, 0.1697], ["Ga", 0.8333, 0.5, 0.1697], ["Ga", 0.0, 0.8333, 0.1697], ["Ga", 1.0, 0.3333, 0.1697], ["N", 0.0, 0.5, 0.1837], ["N", 0.1667, 0.8333, 0.1837], ["N", 0.0, 0.0, 0.1837], ["N", 0.1667, 0.3333, 0.1837], ["N", 0.3333, 0.6667, 0.1837], ["N", 0.3333, 0.1667, 0.1837], ["N", 0.5, 0.5, 0.1837], ["N", 0.6667, 0.8333, 0.1837], ["N", 0.5, 0.0, 0.1837], ["N", 0.6667, 0.3333, 0.1837], ["N", 0.8333, 0.6667, 0.1837], ["N", 0.8333, 0.1667, 0.1837], ["Ga", 0.0, 0.5, 0.2263], ["Ga", 0.1667, 0.8333, 0.2263], ["Ga", 0.0, 0.0, 0.2263], ["Ga", 0.1667, 0.3333, 0.2263], ["Ga", 0.3333, 0.6667, 0.2263], ["Ga", 0.3333, 0.1667, 0.2263], ["Ga", 0.5, 0.5, 0.2263], ["Ga", 0.6667, 0.8333, 0.2263], ["Ga", 0.5, 0.0, 0.2263], ["Ga", 0.6667, 0.3333, 0.2263], ["Ga", 0.8333, 0.6667, 0.2263], ["Ga", 0.8333, 0.1667, 0.2263], ["N", 0.1667, 0.6667, 0.2402], ["N", 0.3333, 1.0, 0.2402], ["N", 0.1667, 0.1667, 0.2402], ["N", 0.3333, 0.5, 0.2402], ["N", 0.5, 0.8333, 0.2402], ["N", 0.5, 0.3333, 0.2402], ["N", 0.6667, 0.6667, 0.2402], ["N", 0.8333, 1.0, 0.2402], ["N", 0.6667, 0.1667, 0.2402], ["N", 0.8333, 0.5, 0.2402], ["N", 0.0, 0.8333, 0.2402], ["N", 1.0, 0.3333, 0.2402], ["H", 0.3333, 1.0, 0.2625], ["H", 0.1667, 0.1667, 0.2625], ["H", 0.3333, 0.5, 0.2625], ["H", 0.5, 0.8333, 0.2625], ["H", 0.6667, 0.6667, 0.2625], ["H", 0.6667, 0.1667, 0.2625], ["H", 0.8333, 0.5, 0.2625], ["H", 0.0, 0.8333, 0.2625], ["H", 1.0, 0.3333, 0.2625], ["O", 0.6815, 0.6996, 0.9026], ["Al", 0.3874, 0.8139, 0.728], ["O", 0.3456, 0.5512, 0.808], ["O", 0.2853, 0.9654, 0.9125], ["O", 0.4964, 0.5588, 0.9608], ["O", 0.1565, 0.997, 0.6993], ["O", 0.1527, 0.1945, 0.908], ["Al", 0.8536, 0.0125, 0.6606], ["O", 0.616, 0.0753, 0.801], ["O", 0.3361, 0.8095, 0.8194], ["Al", 0.3317, 0.0013, 0.9479], ["Al", 0.293, 0.35, 0.8883], ["Al", 0.8833, 0.1286, 0.8369], ["O", 0.3694, 0.5023, 0.8639], ["O", 0.2908, 0.262, 0.8051], ["O", 0.8176, 0.7299, 0.8415], ["Al", 0.3437, 0.5193, 0.7348], ["Mg", 0.6426, 0.8509, 0.888], ["O", 0.0444, 0.1655, 0.854], ["O", 0.5734, 0.8066, 0.7821], ["Al", 0.718, 0.4033, 0.8966], ["Al", 0.6143, 0.4631, 0.6651], ["Al", 0.3756, 0.1785, 0.7889], ["Al", 0.6997, 0.5299, 0.8296], ["O", 0.6873, 0.8532, 0.652], ["O", 0.7726, 0.0074, 0.8631], ["O", 0.5045, 0.0544, 0.9599], ["Al", 0.618, 0.5478, 0.7266], ["O", 0.8129, 0.2437, 0.8443], ["Al", 0.6683, 0.1689, 0.9396], ["O", 0.6287, 0.3124, 0.6521], ["O", 0.9724, 0.2591, 0.7084], ["O", 0.5652, 0.421, 0.7001], ["O", 0.7843, 0.5967, 0.6495], ["O", 0.4881, 0.9979, 0.6539], ["O", 0.7195, 0.5057, 0.8676], ["Al", 0.3449, 0.5155, 0.6636], ["Al", 0.3778, 0.4248, 0.8301], ["Al", 0.4541, 0.1208, 0.7389], ["O", 0.6528, 0.2273, 0.903], ["Al", 0.4044, 0.8309, 0.6718], ["Al", 0.1191, 0.8224, 0.6955], ["Al", 0.2033, 0.8814, 0.8253], ["O", 0.2183, 0.8335, 0.964], ["O", 0.9108, 0.1167, 0.8013], ["Mg", 0.0307, 0.448, 0.8927], ["Mg", 0.4019, 0.9214, 0.8859], ["Al", 0.8081, 0.6916, 0.8789], ["O", 0.7226, 0.8501, 0.9594], ["Al", 0.6101, 0.9701, 0.7716], ["Al", 0.893, 0.0154, 0.7719], ["O", 0.4909, 0.5048, 0.6485], ["Al", 0.1356, 0.8169, 0.8955], ["O", 0.9627, 0.7807, 0.8996], ["O", 0.798, 0.1399, 0.9604], ["O", 0.6825, 0.169, 0.7024], ["O", 0.3648, 0.5543, 0.6991], ["O", 0.7484, 0.5298, 0.7455], ["Al", 0.1698, 0.667, 0.947], ["Al", 0.4733, 0.9851, 0.8254], ["Al", 0.5665, 0.1634, 0.6768], ["O", 0.3052, 0.1386, 0.9602], ["O", 0.1685, 0.5656, 0.8577], ["O", 0.9091, 0.2381, 0.8957], ["O", 0.1066, 0.5312, 0.7994], ["O", 0.9713, 0.4789, 0.6494], ["Al", 0.1428, 0.5313, 0.7625], ["O", 0.8523, 0.6649, 0.9604], ["Al", 0.1674, 0.1631, 0.9451], ["O", 0.0363, 0.0889, 0.7464], ["O", 0.5542, 0.5361, 0.8153], ["O", 0.8113, 0.5773, 0.7987], ["Al", 0.6602, 0.818, 0.6917], ["O", 0.5327, 0.261, 0.7648], ["Al", 0.7745, 0.9998, 0.9385], ["O", 0.4427, 0.7685, 0.8881], ["O", 0.674, 0.4717, 0.9264], ["Al", 0.9446, 0.6118, 0.6616], ["Al", 0.1236, 0.9956, 0.7382], ["Al", 0.9258, 0.6394, 0.735], ["O", 0.8894, 0.4809, 0.9092], ["O", 0.3346, 0.1871, 0.6517], ["O", 0.9666, 0.6409, 0.698], ["O", 0.1622, 0.6841, 0.9102], ["O", 0.2014, 0.3241, 0.962], ["O", 0.6272, 0.3425, 0.8167], ["Al", 0.1763, 0.1468, 0.8351], ["Al", 0.7212, 0.134, 0.8793], ["O", 0.8576, 0.1656, 0.6488], ["Al", 0.1055, 0.249, 0.7271], ["O", 0.1819, 0.3852, 0.65], ["O", 0.3576, 0.6815, 0.6497], ["O", 0.6542, 0.0147, 0.9153], ["O", 0.0957, 0.97, 0.8254], ["Al", 0.3067, 0.6046, 0.8818], ["O", 0.4108, 0.425, 0.9172], ["O", 0.5472, 0.041, 0.8594], ["O", 0.7662, 0.0458, 0.7512], ["O", 0.4757, 0.9716, 0.7481], ["O", 0.3091, 0.6591, 0.7478], ["O", 0.8281, 0.3665, 0.7858], ["O", 0.3589, 0.0468, 0.8133], ["O", 0.2488, 0.2679, 0.7086], ["O", 0.8824, 0.8597, 0.781], ["O", 0.0517, 0.8165, 0.7358], ["Al", 0.725, 0.2526, 0.8139], ["O", 0.8049, 0.9874, 0.697], ["O", 0.7288, 0.3328, 0.9617], ["O", 0.0079, 0.5405, 0.962], ["O", 0.2189, 0.8634, 0.8624], ["O", 0.4317, 0.137, 0.7016], ["O", 0.098, 0.7789, 0.6535], ["O", 0.9928, 0.9998, 0.6493], ["O", 0.0121, 0.571, 0.7545], ["Al", 0.9369, 0.8102, 0.8116], ["Mg", 0.9994, 0.336, 0.6688], ["Al", 0.841, 0.5074, 0.9448], ["O", 0.0249, 0.0128, 0.9606], ["Al", 0.5101, 0.6327, 0.7894], ["Al", 0.9651, 0.5616, 0.7936], ["Al", 0.7992, 0.1239, 0.7159], ["O", 0.4936, 0.5437, 0.7538], ["O", 0.29, 0.6179, 0.9605], ["Al", 0.3157, 0.4827, 0.9423], ["Al", 0.9801, 0.1288, 0.8913], ["O", 0.2794, 0.8166, 0.699], ["O", 0.2171, 0.4708, 0.9091], ["Mg", 0.8877, 0.8323, 0.9364], ["Al", 0.58, 0.5551, 0.9269], ["O", 0.0564, 0.741, 0.8077], ["O", 0.3173, 0.2659, 0.8574], ["O", 0.5135, 0.8348, 0.7007], ["O", 0.6938, 0.7026, 0.708], ["Al", 0.2913, 0.1634, 0.6878], ["O", 0.288, 0.0767, 0.7561], ["Al", 0.6959, 0.4125, 0.7775], ["O", 0.1754, 0.4003, 0.7492], ["O", 0.8806, 0.9813, 0.9131], ["Al", 0.2462, 0.6232, 0.8234]]}, "definitions": "The barrier for holes is the channel's valence edge less the insulator's, and that for electrons is the insulator's conduction edge less the channel's. By our own rule, the glass's valence edge passes over one filled level for every 20 anions, which in oxides usually puts it 0.2 to 0.7 eV under the highest, and with nitrogen can put it further. Its conduction edge passes over up to as many empty levels that are spread over fewer than ten atoms.", "run_times": ["r²SCAN and HSE06 on the channel's crystal (4 atoms): 11 s on 16 vCPUs (Intel Xeon).", "melt, quench and vibrations of the glass with PET-MAD, 6 runs (125 atoms): 3,907 to 4,171 s each on 4 vCPUs (AMD EPYC).", "r²SCAN relaxation of the glass in the DFT code, 6 runs (125 atoms): 93 to 195 s each on 16 vCPUs (AMD EPYC).", "levels of the glass in the DFT code, once with HSE06 and twice with dielectric-dependent PBE0, 6 runs (125 atoms): 194 to 330 s each on 16 vCPUs (AMD EPYC).", "melt and quench of the insulator on the channel with PET-MAD, 10 runs (307 atoms): 733 to 1,926 s each on 16 vCPUs (AMD EPYC, Intel Xeon).", "r²SCAN relaxation of the stack in the DFT code, 10 runs (397 atoms): 263 to 582 s each on 16 vCPUs (AMD EPYC, Intel Xeon)."]}